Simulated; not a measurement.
{"formula": "AgMn2S4", "space_group": "P2/m", "property": "electric field gradients and quadrupole couplings", "method": {"name": "r²SCAN", "program": "dft", "known_error": "In our tests on 74 crystals, none a known magnet or with a U, 83 quadrupole couplings lay typically 10% from the measured ones, but small ones can be far off, and in four salts with nearly degenerate d orbitals Fe's Mössbauer splittings were mostly 1.6 to 3 times too large."}, "notes": ["The gradients are for atoms at rest. Vzz is the tensor's principal value of largest size. A coupling is the size of eQVzz/h, for the isotope's tabulated quadrupole moment Q (Stone, IAEA, INDC(NDS)-0833, 2021). A site's number counts its element's sites in the structure's order.", "The gradients are those of the magnetic state, whose order, uneven filling of the orbitals or slight distortion can give a site a gradient or an asymmetry that the structure's symmetry forbids. Where it makes a site's atoms differ, the largest is given. An NQR line leaves out the hyperfine field of that order, which would split it.", "The remaining notes are on the crystal's structure and ground state.", "Without a U, r²SCAN can turn an insulating sulfide or selenide with moments into a metal, as r²SCAN did GaV₄S₈ in our tests, though most such metals had no gap in HSE06 either.", "r²SCAN can give a metal moments that are too large, or that the real one lacks, and can choose the wrong order."], "caution": "Some of these results are doubtful; see the notes after them.", "values": {"sites": {"Ag": {"Vzz_1e21_V_per_m2": -5.07, "asymmetry": 0.51}, "Mn1": {"Vzz_1e21_V_per_m2": 0.4, "asymmetry": 0.6, "Vzz_axis": "at 47° to its shortest bond (to S)", "isotope": "55Mn", "quadrupole_coupling_size_MHz": 3.18, "highest_NQR_line_MHz": 0.899}, "Mn2": {"Vzz_1e21_V_per_m2": 0.7, "asymmetry": 0.49, "Vzz_axis": "at 82° to its shortest bond (to S)", "isotope": "55Mn", "quadrupole_coupling_size_MHz": 5.57, "highest_NQR_line_MHz": 1.6}, "S1": {"Vzz_1e21_V_per_m2": -1.29, "asymmetry": 0.85, "isotope": "33S", "quadrupole_coupling_size_MHz": 2.17, "highest_NQR_line_MHz": 1.21}, "S2": {"Vzz_1e21_V_per_m2": 1.17, "asymmetry": 0.81, "isotope": "33S", "quadrupole_coupling_size_MHz": 1.96, "highest_NQR_line_MHz": 1.08}}}, "structure": {"cell": {"a": 6.068, "b": 3.459, "c": 6.624, "beta": 105.03}, "sites": [["Ag", "1b", 0, 0.5, 0], ["Mn", "1c", 0, 0, 0.5], ["Mn", "1h", 0.5, 0.5, 0.5], ["S", "2m", 0.2666, 0, 0.2928], ["S", "2n", 0.2127, 0.5, 0.7084]], "relaxed_in": "r²SCAN", "starting_structure": "a calculated one from the Alexandria database"}, "ground_state": {"method": "r²SCAN", "program": "dft", "energy_above_hull_meV_per_atom": 17, "magnetic_order": "ferromagnetic"}, "notes_on_the_results": {"notes": ["At Mn1, a coarser mesh of k-points changes the gradient by 11%.", "At Mn2, a coarser mesh of k-points changes the gradient by 11%.", "By Löwdin's projections, Mn1's d orbitals hold 5.35 electrons, and dxy + dx²−y² − (dxz + dyz)/2 − dz² is 0.00, with z along the axis of Vzz; Mn2's d orbitals hold 5.35 electrons, and dxy + dx²−y² − (dxz + dyz)/2 − dz² is −0.03, with z along the axis of Vzz. These counts move charge from anions to cations, so they compare only between sites with like neighbours, and to about 0.03 electron. A positive imbalance makes Vzz more positive, but uneven p orbitals, which aren't counted, often outweigh it.", "At Ag, S1 and S2, a coarser mesh of k-points may change the gradient by up to a quarter, or by 0.04 × 10²¹ V/m² where it is small.", "Where the asymmetry is near 1, Vzz's sign and axis say little.", "The remaining notes are on the crystal's structure and ground state.", "The crystal lies 17 meV per atom above another structure of this formula, one built by analogy with a form of AgCr₂S₄, in space group Fd-3m."]}, "run_times": {"this_property": ["r²SCAN single point with electric field gradients, 2 runs (14 atoms, spin-polarised): 97 s (336 k-points) and 3.8 min (720 k-points) on 16 vCPUs (AMD EPYC).", "r²SCAN single point (14 atoms, 336 k-points, spin-polarised): 2.0 min on 16 vCPUs (AMD EPYC).", "Together these used 2.0 vCPU-hours."]}}